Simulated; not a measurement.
{"formula": "CuAuF6", "space_group": "R-3", "property": "magnetic ground state among collinear orders", "method": {"name": "r²SCAN", "program": "dft", "known_error": "On insulators without a U in our tests, it told rightly whether a magnet has a net moment or is an antiferromagnet in 124 of 135, missed measured ordered moments by 0.4 μB on average, and gave an order to 9 of 22 that really have none. Its competing phases and elements may have used one too. Put on one zero, their energies agreed within 0.13 meV per atom in nine of ten, but about one magnetic run in fifty ended in another state."}, "notes": ["The moments are spins alone, and a site's is that within a sphere whose radius is about 0.4 of its atom's shortest bond.", "The values with spin–orbit coupling rest on a further run, with no atom moved and the spins started along c. All the others leave it out."], "caution": "Some of these results are doubtful; see the notes after them.", "structure": {"cell": {"a": 5.113, "c": 13.816}, "sites": [["Cu", "3a", 0, 0, 0], ["Au", "3b", 0, 0, 0.5], ["F", "18f", 0.0136, 0.3806, 0.7467]], "relaxed_in": "r²SCAN", "starting_structure": "a calculated one from the Open Quantum Materials Database"}, "values": {"magnetic_order": "ferrimagnetic", "kind_of_order_is_decided_in_this_method": true, "net_moment_μB_per_formula_unit": 0.0, "site_moments_μB": {"Cu": 0.96, "Au": -0.72}, "with_spin_orbit": {"sizes_of_spin_moments_μB": {"Cu": 0.94, "Au": 0.68}}, "without_it_on_the_same_k_points": {"sizes_of_spin_moments_μB": {"Cu": 0.96, "Au": 0.72}}, "list_of_orders": [{"order": "the ground state's order (spins opposed in all of the Au–Cu pairs at 3.74 Å and none of the Cu–Cu pairs at 5.11 Å)", "energy_meV_per_magnetic_atom": -187}, {"order": "spins opposed in 2/3 of the Au–Cu pairs at 3.74 Å and 2/3 of the Cu–Cu pairs at 5.11 Å (0.5 μB on Au)", "energy_meV_per_magnetic_atom": -83}, {"order": "spins opposed in half of the Au–Cu pairs at 3.74 Å and 2/3 of the Cu–Cu pairs at 5.11 Å", "energy_meV_per_magnetic_atom": -60}, {"order": "no moments", "energy_meV_per_magnetic_atom": 0}]}, "ground_state": {"method": "r²SCAN", "program": "dft", "energy_above_hull_meV_per_atom": 41}, "notes_on_the_results": {"notes": ["By their coarse meshes of k-points, the list's energies can be several meV off.", "Spins are opposed in all of the Au–Cu pairs at 3.74 Å and in none of the Au–Au pairs at 5.11 Å. The pairs that F bridges at over 140° are Au–F–Cu at 3.74 Å (142°), all opposed.", "This is the lowest state found from 14 collinear starts. The list's distances and energies, per Cu or Au atom, are from rougher runs with fewer k-points, on one structure close to the final one. With the two compared states relaxed and with the full k-points, this state lies 122 meV per Cu or Au atom below the state without moments. The list leaves out further states, from −58 up. In the list, the states at −83, −60 and 0 are metals.", "Without a U, the gap in r²SCAN of a compound with moments on an open d shell can be several times too narrow."]}}